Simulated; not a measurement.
{"formula": "TlAsO4", "space_group": "Cmcm", "property": "spin–orbit splittings at the band edges", "method": {"name": "r²SCAN with spin–orbit coupling", "program": "dft", "known_error": "In our tests on 11 semiconductors with no atom heavier than tellurium, r²SCAN's split-off energies were typically 5% under the measured ones (in Carrier and Wei, arXiv:cond-mat/0403409), while its gaps are usually too narrow, and its spin splittings have had only one test against measurement (Sakano et al., arXiv:1205.3005)."}, "notes": ["The bands, and so the gap, were made self-consistent with spin–orbit coupling, with no atom moved.", "The crystal has an inversion, which with time reversal keeps every level twofold, so no band's spins are split.", "Coordinates of k are in the reciprocal axes of the conventional cell.", "The remaining notes are on the crystal's structure and ground state.", "The gap in r²SCAN is typically 20 to 30% too narrow, by our tests."], "structure": {"cell": {"a": 5.707, "b": 8.176, "c": 7.25}, "sites": [["Tl", "4a", 0, 0, 0], ["As", "4c", 0, 0.359, 0.25], ["O", "8f", 0, 0.2591, 0.0478], ["O", "8g", 0.2454, 0.4792, 0.25]], "relaxed_in": "r²SCAN", "starting_structure": "a calculated one from the Open Quantum Materials Database"}, "values": {"r²SCAN_gap_without_the_coupling_eV": 1.11, "r²SCAN_gap_with_the_coupling_eV": 1.12, "valence_top_at": "zone-boundary point k = (0, 1, 0)", "conduction_bottom_at": "Γ", "valence_spin_splitting_meV": 0, "valence_spin_splitting_coefficient_α_eV_Å": 0, "conduction_spin_splitting_meV": 0, "conduction_spin_splitting_coefficient_α_eV_Å": 0}, "ground_state": {"method": "r²SCAN", "program": "dft", "energy_above_hull_meV_per_atom": 0, "magnetic_order": "none"}, "notes_on_the_results": {"notes": ["Without the coupling, neither edge is a threefold level that lies clear of the other bands, so no split-off energy is given."]}, "run_times": {"this_property": ["r²SCAN+SOC single point with band energies (12 atoms, 60 k-points, with a search for the band edges over many further k-points): 7 s on 16 vCPUs (AMD EPYC)."]}}